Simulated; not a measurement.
{"material": "HfO2 with C on 12.5% of the cation sites, stress-free", "wanted": "its permittivity, stiffness and piezoelectric constants", "series": ["HfO2 with 4 X on cation sites, in a cell of 32 formula units, stress-free: the element X changes", "Fluorite oxides with 4 C on cation sites, in a cell of 32 formula units, stress-free: the host changes", "HfO2 with n C on cation sites, in a cell of 32 formula units, stress-free: the number n changes"], "method": "Plane-wave PAW DFT in our DFT code, at 0 K, in a neutral periodic cell of 32 formula units, Hf28C4O64, with a smooth cutoff centred at 570 eV (510 in HSE06). Structures were searched with the learned potential PET-MAD, and relaxed on the forces of r²SCAN+rVV10. The cations are in one fixed quasi-random arrangement. The search for the tetragonal phase leans against forms in which Hf and Zr lose their eighth bond, so such a form can lie lower. The cell's edges are relaxed and its angles held, but for the monoclinic one. Values in r²SCAN, PBEsol, LDA and HSE06 are each relaxed again in that functional, on its own lattice. Gaps are between the last filled and the first empty level on four k-points that include Γ, after a search for lower electronic states. Optical permittivities and Born charges are by perturbation theory, on k-points that our DFT code refines. The ions' harmonic response, the stiffness and the Berry phases are by finite differences on the k-point (¼, ¼, ¼), and in HSE06 on those four points.", "definitions": "Permittivities are relative and at fixed strain, stiffnesses are at fixed field, and piezoelectric constants are the proper ones. All are those of one domain, with no part from moving walls, hopping defects or a change of phase. Axes 1, 2 and 3 are x, y and z, which lie along or near each cell's a, b and c. In the polar phase a is the long axis, and c points along the polarisation as counted from the fluorite structure. The tetragonal phase has a cell like the fluorite's, and its fourfold axis is that of its largest shift, which is usually a. d33f is along c, with the plane across it clamped. A mean is a third of the trace. The effective polar frequency is that at which one vibration with all the Born charges' strength would give the ions' part of the permittivity. The shifts are means along axis 3, for a field or a strain along it, and linearity is tested only there. Coordinations are Hoppe's effective ones.", "known_errors": ["Mean errors of r²SCAN+rVV10 against measurements at room temperature, with marks that were set beforehand: monoclinic and polar fluorites' static permittivity, 17% on 4 values (mark 25%); bulk yttria-stabilised zirconia's static permittivity, 21% on 4 values (mark 20%) and 44% on 1 change with doping, which misses; doped tetragonal and cubic films' static permittivity, 41% on 6 values (mark 25%), which misses; yttria-stabilised zirconia's optical permittivity, 9% on 1 value (mark 10%).", "For HfO2 and its alloys alone, the sizes were off by these amounts: static permittivity −31 to +145% (8 values).", "For ZrO2 and its alloys alone, the sizes were off by these amounts: static permittivity −11 to +27% (6 values); optical permittivity +9% (1 value).", "Laboratories differ by up to about half on these permittivities. Stiffnesses, piezoelectric constants, strained films and uncompensated vacancies weren't checked against measurements.", "Against denser k-meshes, in one or two doped cells, the semilocal permittivities, stiffnesses and e33 moved by 0.2% at most, and the shears' e by under 2%, but the one k-point splits tetragonal HfO2's two equal principal values by up to 6%.", "In 16 polar cells VASP, along our DFT code's patterns of shifts, differed on average by 2.9% in the ions' part of ε33, 3.7% in e33 and 0.6% in C33.", "In 3 doped hafnias, the standard deviation between two or three quasi-random arrangements was 0 to 2% in the monoclinic phase's mean static permittivity, 1 to 5% in the polar one's, 18 to 39% in the tetragonal one's and 7 to 43% in e33.", "In 5 doped zirconias, the standard deviation between two or three quasi-random arrangements was 0 to 1% in the monoclinic phase's mean static permittivity, 1 to 10% in the polar one's, 2 to 7% in the tetragonal one's and 3 to 32% in e33."], "phases": {"polar orthorhombic (Pca2₁)": {"not_found": "It relaxed to a structure nearer to the tetragonal phase. It ended 0.57 Å rms from the pure tetragonal phase, with 23 atoms over 0.7 Å from its sites, and 32% of the way to the polar phase."}, "tetragonal (P4₂/nmc)": {"not_found": "It distorted past our own limits for counting it as that phase. It ended 0.46 Å rms from the pure tetragonal phase, with 10 atoms over 0.7 Å from its sites, and 15% of the way to the antipolar phase."}, "monoclinic (P2₁/c)": {"mean_static_permittivity": {"r²SCAN+rVV10": 15.9, "r²SCAN": 16.3, "PBEsol": 16.7, "LDA": 15.9}, "static_permittivity's_principal_values": {"r²SCAN+rVV10": [14.0, 16.1, 17.7], "r²SCAN": [14.3, 16.4, 18.1], "PBEsol": [14.8, 16.8, 18.5], "LDA": [14.1, 16.1, 17.6]}, "mean_optical_permittivity": {"r²SCAN+rVV10": 4.27, "r²SCAN": 4.24, "PBEsol": 4.6, "LDA": 4.65}, "Hill_bulk_and_shear_moduli_GPa": {"r²SCAN+rVV10": [171, 77]}, "gap_eV": {"r²SCAN+rVV10": 4.25, "r²SCAN": 4.31, "PBEsol": 3.73, "LDA": 3.61}, "lattice_constants_A": {"r²SCAN+rVV10": [5.334, 5.121, 5.103], "r²SCAN": [5.352, 5.145, 5.116], "PBEsol": [5.334, 5.129, 5.108], "LDA": [5.282, 5.074, 5.065]}, "no_value": {"HSE06": "It distorted past our own limits for counting it as that phase. It ended 0.37 Å rms from the pure monoclinic phase, with 6 atoms over 0.7 Å from its sites, and 22% of the way to the Pbcn phase."}, "what_explains_them_in_r²SCAN+rVV10": {"angles_deg": [90.0, 90.0, 98.5], "volume_per_cation_site_A3": 34.47, "density_g_per_cm3": 9.138, "by_element": {"C": {"coordination": 3.0, "bond_A": 1.288, "bader_charge_e": 2.36, "mean_born_charge_e": 2.6, "shift_against_O_pm_per_MV_per_cm": -0.25}, "Hf": {"coordination": 6.3, "bond_A": 2.109, "bader_charge_e": 2.72, "mean_born_charge_e": 5.04, "shift_against_O_pm_per_MV_per_cm": 0.58}, "O": {"coordination": 2.8, "bond_A": 1.949, "bader_charge_e": -1.34, "mean_born_charge_e": -2.37}}, "largest_shear_stress_that_the_held_shape_leaves_GPa": 0.6, "effective_polar_frequency_per_cm": 357, "ions'_part_of_the_permittivity_33": {"linear": 12.4, "between fields of ±1 MV/cm": 12.4}}}}, "changes": {"from": "HfO2, stress-free", "the monoclinic phase's mean static permittivity": {"r²SCAN+rVV10": -1.4, "r²SCAN": -1.3, "PBEsol": -1.5, "LDA": -1.6, "methods_agree_on_the_sign": "yes"}}, "r²SCAN+rVV10_structure_of_the_monoclinic_phase": {"cell_A": [[10.64, -0.767, 0.0], [-0.777, 10.212, 0.0], [0.0, 0.0, 10.207]], "fractional_positions": {"C": "0.9437 0.8977 0.0529; 0.2889 0.4608 0.2807; 0.4252 0.4651 0.6294; 0.5569 0.8613 0.8038", "Hf": "0.9819 0.0154 0.5128; 0.0128 0.2381 0.2489; 0.0210 0.2314 0.7786; 0.9760 0.5117 0.0212; 0.9818 0.5013 0.5186; 0.0177 0.7219 0.2726; 0.0287 0.7370 0.7624; 0.2292 0.0167 0.2240; 0.2293 0.0061 0.7313; 0.2610 0.2257 0.9778; 0.2747 0.2270 0.4776; 0.2205 0.5106 0.7488; 0.2624 0.7278 0.9943; 0.2638 0.7290 0.4646; 0.4835 0.0226 0.0245; 0.4732 0.0028 0.5109; 0.5209 0.2496 0.2678; 0.5122 0.2369 0.7738; 0.4801 0.5272 0.0154; 0.5319 0.7386 0.2641; 0.7297 0.0261 0.2286; 0.7442 0.0332 0.7199; 0.7688 0.2447 0.9721; 0.7716 0.2403 0.4746; 0.7274 0.5151 0.2310; 0.7302 0.5275 0.7214; 0.7557 0.7212 0.9741; 0.7708 0.7367 0.4746", "O": "0.1493 0.1650 0.1324; 0.1172 0.1092 0.3723; 0.1393 0.1464 0.6185; 0.1294 0.1055 0.8693; 0.0386 0.4039 0.1526; 0.2133 0.3727 0.3516; 0.0649 0.3990 0.6555; 0.1781 0.3522 0.8717; 0.1193 0.6664 0.1121; 0.1050 0.6083 0.3924; 0.1558 0.6541 0.6317; 0.1039 0.5968 0.8750; 0.0341 0.9137 0.1345; 0.1919 0.8414 0.3275; 0.0506 0.9092 0.6640; 0.2008 0.8388 0.8421; 0.3860 0.1513 0.1313; 0.3563 0.0785 0.3733; 0.3877 0.1347 0.6256; 0.3674 0.0981 0.8723; 0.3107 0.4318 0.1630; 0.4397 0.3220 0.4149; 0.3225 0.3735 0.6373; 0.4317 0.3440 0.9146; 0.4091 0.6813 0.1096; 0.3388 0.5701 0.3373; 0.4012 0.5815 0.6185; 0.3439 0.5862 0.8889; 0.3095 0.9120 0.0834; 0.4440 0.8232 0.4113; 0.3008 0.8950 0.5820; 0.4659 0.8483 0.8824; 0.6288 0.1552 0.1142; 0.6085 0.0979 0.3703; 0.6336 0.1442 0.6139; 0.6098 0.1020 0.8724; 0.5506 0.4140 0.1578; 0.7008 0.3395 0.3296; 0.5303 0.4250 0.6543; 0.6809 0.3426 0.8239; 0.6385 0.6527 0.1177; 0.6261 0.6131 0.3642; 0.6675 0.6652 0.6241; 0.6207 0.5899 0.8835; 0.5717 0.9077 0.1420; 0.6980 0.8560 0.3386; 0.5512 0.9019 0.6852; 0.6741 0.8565 0.8453; 0.8670 0.1655 0.1321; 0.8626 0.0970 0.3721; 0.8913 0.1571 0.6216; 0.8599 0.1106 0.8620; 0.7917 0.4192 0.0719; 0.9490 0.3371 0.4065; 0.7984 0.4070 0.5848; 0.9338 0.3532 0.8939; 0.8775 0.6539 0.1246; 0.8665 0.5945 0.3683; 0.9059 0.6481 0.6199; 0.8642 0.6209 0.8600; 0.8273 0.9054 0.0898; 0.9507 0.8471 0.4023; 0.8059 0.9132 0.5898; 0.9496 0.8523 0.9358"}}, "run_times": ["one phase's search with PET-MAD, and its r²SCAN+rVV10 relaxations in our DFT code, 6 runs (96 atoms): 468 to 841 s each on 8 vCPUs (AMD EPYC, Intel Xeon).", "r²SCAN+rVV10 relaxations and responses to fields and strains, for 1 phase, in our DFT code (96 atoms): 1,519 s on 16 vCPUs (AMD EPYC).", "the phases relaxed again in r²SCAN, in our DFT code, with steps from PET-MAD (96 atoms): 77 s on 8 vCPUs (AMD EPYC).", "r²SCAN relaxations and responses to fields and strains, for 1 phase, in our DFT code (96 atoms): 715 s on 16 vCPUs (AMD EPYC).", "the phases relaxed again in PBEsol, in our DFT code, with steps from PET-MAD (96 atoms): 68 s on 8 vCPUs (AMD EPYC).", "PBEsol relaxations and responses to fields and strains, for 1 phase, in our DFT code (96 atoms): 454 s on 16 vCPUs (AMD EPYC).", "the phases relaxed again in LDA, in our DFT code, with steps from PET-MAD (96 atoms): 95 s on 8 vCPUs (AMD EPYC).", "LDA relaxations and responses to fields and strains, for 1 phase, in our DFT code (96 atoms): 410 s on 16 vCPUs (AMD EPYC).", "HSE06 relaxations and responses to fields and strains, for 1 phase, in our DFT code (96 atoms): 130 s on one H200."]}